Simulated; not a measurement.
{"formula": "Mn4SnO8", "space_group": "C2/m", "property": "a calculation that gave no result", "of": {"calculation": "magnetocrystalline anisotropy", "settings": {"functional": "r2SCAN", "self-consistent": false}}, "method": {"name": "magnetocrystalline anisotropy, for the crystal as relaxed in r²SCAN+U (U = 1.7 eV on Mn)", "program": "dft"}, "notes": ["The remaining notes are on the crystal's structure and ground state.", "In our tests on oxides, the gap in r²SCAN with a U missed measured ones by 0.5 eV on average, and was about as often too wide as too narrow.", "r²SCAN+U can choose the wrong magnetic order, or give one to a crystal that really has none."], "caution": "The crystal's structure or ground state is in some doubt; see the notes after the results.", "structure": {"cell": {"a": 10.165, "b": 5.627, "c": 5.558, "beta": 91.45}, "sites": [["Mn", "4g", 0, 0.2591, 0], ["Mn", "4i", 0.283, 0, 0.443], ["Sn", "2c", 0, 0, 0.5], ["O", "4i", -0.0836, 0, 0.1664], ["O", "4i", 0.5901, 0, 0.84], ["O", "8j", 0.1425, 0.233, 0.3773]], "relaxed_in": "r²SCAN+U (U = 1.7 eV on Mn)", "starting_structure": "a calculated one from the Alexandria database"}, "ground_state": {"method": "r²SCAN+U", "program": "dft", "energy_above_hull_meV_per_atom": 92, "magnetic_order": "antiferromagnetic"}, "notes_on_the_results": {"notes": ["The anisotropy is not settled, since the spins' response to spin–orbit coupling comes out unstable. An unstable response may be the method's fault, or the calculated collinear order may be no minimum.", "The remaining notes are on the crystal's structure and ground state.", "The crystal's relaxation moved far from the starting structure.", "In its magnetic order, a distortion strains the crystal by up to 0.2%, which is averaged out in the structure that is given."]}, "run_times": {"this_calculation": ["r²SCAN single point with force-theorem magnetic anisotropy, stopped by an error, 3 runs (13 atoms, 4×4×4 k-mesh, spin-polarised): 37 to 48 s each on 16 vCPUs (AMD EPYC), summing to 2.1 min."]}}